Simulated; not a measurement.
{"formula": "C6H14ClNO", "space_group": "P2_1", "property": "spin–orbit splittings at the band edges", "method": {"name": "r²SCAN with spin–orbit coupling", "program": "dft", "known_error": "In our tests on 11 semiconductors with no atom heavier than tellurium, r²SCAN's split-off energies were typically 5% under the measured ones (in Carrier and Wei, arXiv:cond-mat/0403409), while its gaps are usually too narrow, and its spin splittings have had only one test against measurement (Sakano et al., arXiv:1205.3005)."}, "notes": ["The bands, and so the gap, were made self-consistent with spin–orbit coupling, with no atom moved.", "Coordinates of k are in the reciprocal axes of the conventional cell.", "The remaining notes are on the crystal's structure and ground state.", "In a crystal of molecules, the gap in r²SCAN+rVV10 was typically 35 to 45% narrower than by G₀W₀ in our tests."], "caution": "The crystal's structure or ground state is in some doubt; see the notes after the results.", "values": {"r²SCAN_gap_without_the_coupling_eV": 5.74, "r²SCAN_gap_with_the_coupling_eV": 5.74, "valence_top_at": "zone-boundary point k = (0.5, 0, −0.5)", "conduction_bottom_at": "Γ", "valence_spin_splitting_meV": 0, "valence_spin_splitting_coefficient_α_eV_Å": "under 0.05", "conduction_spin_splitting_meV": 0, "conduction_spin_splitting_coefficient_α_eV_Å": "under 0.05"}, "structure": {"cell": {"a": 6.5, "b": 7.117, "c": 8.582, "beta": 101.77}, "sites": [["C", "2a", -0.0113, -0.0038, 0.2979], ["C", "2a", 0.1464, 0.4373, 0.5854], ["C", "2a", 0.3284, 0.5456, 0.9138], ["C", "2a", 0.3576, 0.5386, 0.625], ["C", "2a", 0.4247, 0.5047, 0.3646], ["C", "2a", 0.4661, 0.5, 0.7962], ["H", "2a", 0.0289, 0.4832, 0.9497], ["H", "2a", 0.0165, 0.1479, 0.3016], ["H", "2a", 0.0621, 0.4706, 0.4648], ["H", "2a", 0.1398, 0.3033, 0.874], ["H", "2a", 0.1726, 0.285, 0.5928], ["H", "2a", 0.14, 0.9247, 0.3211], ["H", "2a", 0.2955, 0.696, 0.9168], ["H", "2a", 0.3115, 0.3951, 0.3152], ["H", "2a", 0.3287, 0.6906, 0.6073], ["H", "2a", 0.4015, 0.4987, 0.0332], ["H", "2a", 0.3475, 0.6414, 0.3401], ["H", "2a", 0.3892, 0.0817, 0.1722], ["H", "2a", 0.5106, 0.3514, 0.8061], ["H", "2a", 0.4398, 0.9985, 0.6922], ["O", "2a", 0.5012, 0.48, 0.5302], ["N", "2a", 0.1214, 0.4495, 0.8674], ["Cl", "2a", 0.12, 0.0166, 0.8602]], "relaxed_in": "r²SCAN+rVV10", "starting_structure": "a measured one from the Crystallography Open Database"}, "ground_state": {"method": "r²SCAN+rVV10", "program": "dft", "energy_above_hull_meV_per_atom": 124, "magnetic_order": "none"}, "notes_on_the_results": {"notes": ["Without the coupling, neither edge is a threefold level that lies clear of the other bands, so no split-off energy is given.", "Spins at the valence edge: the band's two branches lie within 1 meV of each other. Near the zone-boundary point k = (0.5, 0, −0.5) they have no splitting that is linear in k, or one with a coefficient under 0.05 eV Å.", "Spins at the conduction edge: the band's two branches lie within 1 meV of each other. Near Γ they have no splitting that is linear in k, or one with a coefficient under 0.05 eV Å.", "The remaining notes are on the crystal's structure and ground state.", "Its volume ends 7% smaller than in the measured structure from which it began. The calculation leaves out thermal and zero-point expansion.", "Learned potentials relaxed some other structures of this formula and put them higher, and DFT didn't calculate them, so one may still be lower."]}, "run_times": {"this_property": ["r²SCAN single point (46 atoms, 24 k-points): 10 s on 4 vCPUs (AMD EPYC).", "r²SCAN single point (46 atoms, 120 k-points): 18 s on 16 vCPUs (Intel Xeon).", "r²SCAN single point with band energies, 2 runs (46 atoms, 24 k-points): 7 s (bands at 36 k-points) and 27 s (bands at 85 k-points) on 16 vCPUs.", "r²SCAN+SOC single point with band energies (46 atoms, 24 k-points, with a search for the band edges over many further k-points): 66 s on 16 vCPUs (Intel Xeon).", "Together these used 32 vCPU-minutes."]}}